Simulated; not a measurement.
{"formula": "Bi3Te", "space_group": "Pmm2", "property": "electric field gradients and quadrupole couplings", "method": {"name": "r²SCAN+rVV10", "program": "dft", "known_error": "In our tests on 74 crystals, 83 quadrupole couplings of various elements lay typically 10% from the measured ones, and within 25% four times in five, though small ones can be far off."}, "notes": ["The gradients are for atoms at rest. Vzz is the tensor's principal value of largest size. A coupling is the size of eQVzz/h, for the isotope's tabulated quadrupole moment Q (Stone, IAEA, INDC(NDS)-0833, 2021, and for Bi arXiv:2503.19488). A site's number counts its element's sites in the structure's order. The gradients are calculated with harder PAW data than usual, which can change the gradients at elements other than Bi by about a tenth.", "Spin–orbit coupling is left out, which can move the gradients at and beside Bi and Te. In our tests it moved some heavy elements' by next to nothing, and Bi's in Bi₂Se₃ by over half."], "caution": "Some of these results are doubtful; see the notes after them.", "values": {"sites": {"Bi1": {"Vzz_1e21_V_per_m2": -1.83, "asymmetry": 0.9, "Vzz_axis": "along a", "isotope": "209Bi", "quadrupole_coupling_size_MHz": 18.7, "highest_NQR_line_MHz": 2.9}, "Bi2": {"Vzz_1e21_V_per_m2": -42.1, "asymmetry": 0.19, "Vzz_axis": "along b (towards a neighbouring Bi)", "isotope": "209Bi", "quadrupole_coupling_size_MHz": 430, "highest_NQR_line_MHz": 71.4}, "Bi3": {"Vzz_1e21_V_per_m2": 44.1, "asymmetry": 0.04, "Vzz_axis": "along b (towards a neighbouring Te)", "isotope": "209Bi", "quadrupole_coupling_size_MHz": 450, "highest_NQR_line_MHz": 75.0}, "Te": {"Vzz_1e21_V_per_m2": 3.52, "asymmetry": 0.59}}}, "structure": {"cell": {"a": 4.472, "b": 6.456, "c": 4.671}, "sites": [["Bi", "1a", 0, 0, 0], ["Bi", "1b", 0, 0.5, 0.0265], ["Bi", "1c", 0.5, 0, 0.5391], ["Te", "1d", 0.5, 0.5, 0.5271]], "relaxed_in": "r²SCAN+rVV10", "starting_structure": "a calculated one from the Alexandria database"}, "ground_state": {"method": "r²SCAN+rVV10", "program": "dft", "energy_above_hull_meV_per_atom": 93, "magnetic_order": "none"}, "notes_on_the_results": {"notes": ["At Bi1, a coarser mesh of k-points changes the gradient by 10%.", "At Bi2, a coarser mesh of k-points changes the gradient by 6%.", "By Löwdin's projections, Bi1's p orbital along the axis of Vzz holds 1.05 electrons, and the two across it 1.05 each on average; Bi2's p orbital along the axis of Vzz holds 1.07 electrons, and the two across it 0.94 each on average; Bi3's p orbital along the axis of Vzz holds 0.91 electrons, and the two across it 1.05 each on average. These counts move charge from anions to cations, so they compare only between sites with like neighbours, and to about 0.03 electron. In our tests an imbalance of under 0.2 electron followed the gradient poorly.", "At Te, a coarser mesh of k-points may change the gradient by up to a quarter, or by 0.04 × 10²¹ V/m² where it is small.", "Where the asymmetry is near 1, Vzz's sign and axis say little.", "The remaining notes are on the crystal's structure and ground state.", "Spin–orbit coupling takes the ground state's density of states at the Fermi level from 0.73 to 0.57 per eV per atom. So large a change may come from a sharp peak, and is then unreliable."]}, "run_times": {"this_property": ["r²SCAN+rVV10 single point with electric field gradients, 2 runs (4 atoms, 800 eV cutoff): 41 s (2,808 k-points) and 1.8 min (7,344 k-points) on 16 vCPUs (AMD EPYC).", "r²SCAN+rVV10 single point (4 atoms, 1,540 k-points): 16 s on 16 vCPUs (AMD EPYC).", "Together these used 43 vCPU-minutes."]}}